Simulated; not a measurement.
{"material": "amorphous Dy₀.₈Be₀.₂O₁.₄ on 4H-SiC", "family": "amorphous insulators on GaN and silicon carbide", "design": {"channel": "4H-SiC", "host": "Dy", "guest": "Be", "share": 0.2, "nitrogen": 0}, "what": "one periodic stack of amorphous Dy₀.₈Be₀.₂O₁.₄ and 4H-SiC(0001), with two interfaces", "formula": "Be8Dy32C120H24O68Si120", "method": "Quenched from the melt with the learned potential PET-MAD, and partly relaxed in r²SCAN (our DFT code) with the channel's inner planes held. The barriers use this stack's line-up, HSE06 edges for the channel, and dielectric-dependent PBE0 edges for the vibrating glass. The channel is two mirrored halves, whose backs are capped with hydrogen and face each other across a gap.", "check_against_measurements": {"summary": "Barriers for holes were compared with 18 photoemission values from three groups, mostly of simple oxides on GaN. A change of insulator within one group's values was 0.63 eV off, against 1.03 eV for predicting no change, but among the metal oxides alone it was hardly better than predicting no change. Barriers for electrons failed the same check (1.6 eV off, no better than no change), and oxynitrides, the interface's own dipole and the other properties are unchecked.", "properties": {"barrier for holes": {"bar": "missed, with an error in a change of 0.63 eV, where 0.5 was allowed and predicting no change gives 1.03", "least_change_taken_as_resolved": "0.65 eV"}}, "failed": {"barrier for electrons": "an error in a change of 1.63 eV, against a bar of 0.50 and 1.60 for predicting no change"}}, "known_limit": "Against 12 measured cases on GaN and SiC, ten of this method's conduction edges were within about 0.8 eV, as often high as low. MgO's was about 3 eV too low, and that of an oxide of Al and Ti 1.5 eV too high. So a change in the barrier for electrons between insulators was no better than predicting none. Where our DFT code holds a lanthanide's 4f shell in the core, it uses pslibrary's PAW files with an added f projector. That projector was set by agreement with VASP, so a repeat in VASP isn't wholly independent.", "caveats": ["The learned potential treated Dy as Y. DFT has Dy with its 4f shell in the core, so the edges leave out any 4f levels.", "By our own rule, a cell is partly crystallised if its cations' strongest Bragg peak is over half a perfect crystal's. Glassy ones have 0.15 to 0.4 of it, and some lie between.", "The hybrid's gaps of these glasses can miss those of real films by about 2 eV either way. Silica's is 9.9 eV against a measured 8.9 (Afanas'ev and Stesmans, 2000), and MgO's barriers on GaN are 2.3 eV for holes and 0.1 for electrons, against a measured 1.2 and 2.8 (Supardan and colleagues, 2019)."], "quench_ps": 13.8, "partly_crystallised": false, "strongest_bragg_peak_of_the_cations": 0.328, "barriers_ev": {"electrons": 0.031, "holes": 2.576}, "r2scan_gap_at_one_k_point_ev": 2.331, "largest_force_left_ev_angstrom": 0.207, "structure_from_learned_potential": {"lattice_angstrom": [[9.228, 5.328, 0.0], [-9.228, 5.328, 0.0], [0.0, 0.0, 45.25]], "sites_fractional": [["Si", 0.9956, 0.5054, 0.6069], ["Si", 0.1652, 0.839, 0.608], ["Si", 0.9954, 0.0048, 0.6064], ["Si", 0.1681, 0.3416, 0.6074], ["Si", 0.3347, 0.6758, 0.6056], ["Si", 0.3309, 0.1672, 0.6071], ["Si", 0.4991, 0.5009, 0.6046], ["Si", 0.6608, 0.8351, 0.6043], ["Si", 0.4987, 0.0032, 0.6042], ["Si", 0.6632, 0.3344, 0.6058], ["Si", 0.8347, 0.675, 0.6064], ["Si", 0.8338, 0.1719, 0.6058], ["C", 0.1649, 0.6712, 0.5932], ["C", 0.3315, 0.0027, 0.592], ["C", 0.1655, 0.1717, 0.5935], ["C", 0.3332, 0.5058, 0.5924], ["C", 0.4978, 0.8373, 0.5902], ["C", 0.4966, 0.3328, 0.5917], ["C", 0.6654, 0.6698, 0.5917], ["C", 0.83, 0.0029, 0.5918], ["C", 0.6669, 0.1703, 0.5919], ["C", 0.8296, 0.5037, 0.5923], ["C", 0.0005, 0.8399, 0.5923], ["C", 0.0005, 0.3387, 0.5926], ["Si", 0.1662, 0.6676, 0.5507], ["Si", 0.3325, 0.0002, 0.5503], ["Si", 0.1666, 0.1676, 0.5508], ["Si", 0.3329, 0.5008, 0.5503], ["Si", 0.4993, 0.8337, 0.5493], ["Si", 0.4992, 0.3327, 0.5501], ["Si", 0.6667, 0.6671, 0.55], ["Si", 0.833, 0.0005, 0.55], ["Si", 0.667, 0.1675, 0.55], ["Si", 0.8327, 0.5006, 0.5504], ["Si", 0.0003, 0.8346, 0.5505], ["Si", 0.0003, 0.3344, 0.5505], ["C", 0.1667, 0.5, 0.5362], ["C", 0.3333, 0.8333, 0.5362], ["C", 0.1667, 1.0, 0.5362], ["C", 0.3333, 0.3333, 0.5362], ["C", 0.5, 0.6667, 0.5362], ["C", 0.5, 0.1667, 0.5362], ["C", 0.6667, 0.5, 0.5362], ["C", 0.8333, 0.8333, 0.5362], ["C", 0.6667, 1.0, 0.5362], ["C", 0.8333, 0.3333, 0.5362], ["C", 0.0, 0.6667, 0.5362], ["C", 0.0, 0.1667, 0.5362], ["Si", 0.1667, 0.5, 0.4943], ["Si", 0.3333, 0.8333, 0.4943], ["Si", 0.1667, 1.0, 0.4943], ["Si", 0.3333, 0.3333, 0.4943], ["Si", 0.5, 0.6667, 0.4943], ["Si", 0.5, 0.1667, 0.4943], ["Si", 0.6667, 0.5, 0.4943], ["Si", 0.8333, 0.8333, 0.4943], ["Si", 0.6667, 1.0, 0.4943], ["Si", 0.8333, 0.3333, 0.4943], ["Si", 0.0, 0.6667, 0.4943], ["Si", 0.0, 0.1667, 0.4943], ["C", 0.1667, 0.6667, 0.4804], ["C", 0.3333, 0.0, 0.4804], ["C", 0.1667, 0.1667, 0.4804], ["C", 0.3333, 0.5, 0.4804], ["C", 0.5, 0.8333, 0.4804], ["C", 0.5, 0.3333, 0.4804], ["C", 0.6667, 0.6667, 0.4804], ["C", 0.8333, 0.0, 0.4804], ["C", 0.6667, 0.1667, 0.4804], ["C", 0.8333, 0.5, 0.4804], ["C", 0.0, 0.8333, 0.4804], ["C", 0.0, 0.3333, 0.4804], ["Si", 0.1667, 0.6667, 0.4387], ["Si", 0.3333, 0.0, 0.4387], ["Si", 0.1667, 0.1667, 0.4387], ["Si", 0.3333, 0.5, 0.4387], ["Si", 0.5, 0.8333, 0.4387], ["Si", 0.5, 0.3333, 0.4387], ["Si", 0.6667, 0.6667, 0.4387], ["Si", 0.8333, 0.0, 0.4387], ["Si", 0.6667, 0.1667, 0.4387], ["Si", 0.8333, 0.5, 0.4387], ["Si", 0.0, 0.8333, 0.4387], ["Si", 0.0, 0.3333, 0.4387], ["C", 1.0, 0.5, 0.4249], ["C", 0.1667, 0.8333, 0.4249], ["C", 0.0, 0.0, 0.4249], ["C", 0.1667, 0.3333, 0.4249], ["C", 0.3333, 0.6667, 0.4249], ["C", 0.3333, 0.1667, 0.4249], ["C", 0.5, 0.5, 0.4249], ["C", 0.6667, 0.8333, 0.4249], ["C", 0.5, 1.0, 0.4249], ["C", 0.6667, 0.3333, 0.4249], ["C", 0.8333, 0.6667, 0.4249], ["C", 0.8333, 0.1667, 0.4249], ["Si", 1.0, 0.5, 0.383], ["Si", 0.1667, 0.8333, 0.383], ["Si", 0.0, 0.0, 0.383], ["Si", 0.1667, 0.3333, 0.383], ["Si", 0.3333, 0.6667, 0.383], ["Si", 0.3333, 0.1667, 0.383], ["Si", 0.5, 0.5, 0.383], ["Si", 0.6667, 0.8333, 0.383], ["Si", 0.5, 1.0, 0.383], ["Si", 0.6667, 0.3333, 0.383], ["Si", 0.8333, 0.6667, 0.383], ["Si", 0.8333, 0.1667, 0.383], ["C", 0.1667, 0.6667, 0.3691], ["C", 0.3333, 0.0, 0.3691], ["C", 0.1667, 0.1667, 0.3691], ["C", 0.3333, 0.5, 0.3691], ["C", 0.5, 0.8333, 0.3691], ["C", 0.5, 0.3333, 0.3691], ["C", 0.6667, 0.6667, 0.3691], ["C", 0.8333, 0.0, 0.3691], ["C", 0.6667, 0.1667, 0.3691], ["C", 0.8333, 0.5, 0.3691], ["C", 0.0, 0.8333, 0.3691], ["C", 0.0, 0.3333, 0.3691], ["H", 0.1667, 0.6667, 0.3455], ["H", 0.3333, 0.0, 0.3455], ["H", 0.1667, 0.1667, 0.3455], ["H", 0.3333, 0.5, 0.3455], ["H", 0.5, 0.8333, 0.3455], ["H", 0.5, 0.3333, 0.3455], ["H", 0.6667, 0.6667, 0.3455], ["H", 0.8333, 0.0, 0.3455], ["H", 0.6667, 0.1667, 0.3455], ["H", 0.8333, 0.5, 0.3455], ["H", 0.0, 0.8333, 0.3455], ["H", 0.0, 0.3333, 0.3455], ["Si", 0.9977, 0.4973, 0.9976], ["Si", 0.1669, 0.8303, 0.9983], ["Si", 0.002, 0.9993, 0.9999], ["Si", 0.171, 0.3299, 0.9984], ["Si", 0.3299, 0.6606, 0.999], ["Si", 0.3362, 0.1662, 0.0031], ["Si", 0.5063, 0.4983, 0.9982], ["Si", 0.6655, 0.8304, 0.9984], ["Si", 0.498, 0.9989, 0.0002], ["Si", 0.6668, 0.331, 0.0026], ["Si", 0.834, 0.6657, 0.0019], ["Si", 0.8288, 0.1617, 0.9996], ["C", 0.1642, 0.6629, 0.0128], ["C", 0.3316, 0.9958, 0.0144], ["C", 0.1672, 0.165, 0.0142], ["C", 0.3369, 0.4974, 0.0124], ["C", 0.4982, 0.831, 0.0125], ["C", 0.5017, 0.3339, 0.0151], ["C", 0.6663, 0.666, 0.0138], ["C", 0.8332, 0.9975, 0.0133], ["C", 0.6649, 0.1632, 0.0145], ["C", 0.8353, 0.4984, 0.0146], ["C", 0.0023, 0.8332, 0.0134], ["C", 0.0008, 0.3312, 0.0116], ["Si", 0.1658, 0.6658, 0.055], ["Si", 0.3327, 0.9984, 0.0559], ["Si", 0.1662, 0.1666, 0.0558], ["Si", 0.3343, 0.4996, 0.0549], ["Si", 0.4996, 0.8328, 0.055], ["Si", 0.5004, 0.3343, 0.0563], ["Si", 0.6659, 0.6665, 0.0555], ["Si", 0.8332, 0.9994, 0.0553], ["Si", 0.6663, 0.1657, 0.056], ["Si", 0.8345, 0.4999, 0.056], ["Si", 0.0008, 0.8336, 0.0555], ["Si", 0.0004, 0.3334, 0.0547], ["C", 0.1667, 0.5, 0.0694], ["C", 0.3333, 0.8333, 0.0694], ["C", 0.1667, 1.0, 0.0694], ["C", 0.3333, 0.3333, 0.0694], ["C", 0.5, 0.6667, 0.0694], ["C", 0.5, 0.1667, 0.0694], ["C", 0.6667, 0.5, 0.0694], ["C", 0.8333, 0.8333, 0.0694], ["C", 0.6667, 1.0, 0.0694], ["C", 0.8333, 0.3333, 0.0694], ["C", 0.0, 0.6667, 0.0694], ["C", 0.0, 0.1667, 0.0694], ["Si", 0.1667, 0.5, 0.1113], ["Si", 0.3333, 0.8333, 0.1113], ["Si", 0.1667, 1.0, 0.1113], ["Si", 0.3333, 0.3333, 0.1113], ["Si", 0.5, 0.6667, 0.1113], ["Si", 0.5, 0.1667, 0.1113], ["Si", 0.6667, 0.5, 0.1113], ["Si", 0.8333, 0.8333, 0.1113], ["Si", 0.6667, 1.0, 0.1113], ["Si", 0.8333, 0.3333, 0.1113], ["Si", 0.0, 0.6667, 0.1113], ["Si", 0.0, 0.1667, 0.1113], ["C", 0.1667, 0.6667, 0.1252], ["C", 0.3333, 0.0, 0.1252], ["C", 0.1667, 0.1667, 0.1252], ["C", 0.3333, 0.5, 0.1252], ["C", 0.5, 0.8333, 0.1252], ["C", 0.5, 0.3333, 0.1252], ["C", 0.6667, 0.6667, 0.1252], ["C", 0.8333, 0.0, 0.1252], ["C", 0.6667, 0.1667, 0.1252], ["C", 0.8333, 0.5, 0.1252], ["C", 0.0, 0.8333, 0.1252], ["C", 0.0, 0.3333, 0.1252], ["Si", 0.1667, 0.6667, 0.1669], ["Si", 0.3333, 0.0, 0.1669], ["Si", 0.1667, 0.1667, 0.1669], ["Si", 0.3333, 0.5, 0.1669], ["Si", 0.5, 0.8333, 0.1669], ["Si", 0.5, 0.3333, 0.1669], ["Si", 0.6667, 0.6667, 0.1669], ["Si", 0.8333, 0.0, 0.1669], ["Si", 0.6667, 0.1667, 0.1669], ["Si", 0.8333, 0.5, 0.1669], ["Si", 0.0, 0.8333, 0.1669], ["Si", 0.0, 0.3333, 0.1669], ["C", 1.0, 0.5, 0.1807], ["C", 0.1667, 0.8333, 0.1807], ["C", 0.0, 0.0, 0.1807], ["C", 0.1667, 0.3333, 0.1807], ["C", 0.3333, 0.6667, 0.1807], ["C", 0.3333, 0.1667, 0.1807], ["C", 0.5, 0.5, 0.1807], ["C", 0.6667, 0.8333, 0.1807], ["C", 0.5, 1.0, 0.1807], ["C", 0.6667, 0.3333, 0.1807], ["C", 0.8333, 0.6667, 0.1807], ["C", 0.8333, 0.1667, 0.1807], ["Si", 1.0, 0.5, 0.2226], ["Si", 0.1667, 0.8333, 0.2226], ["Si", 0.0, 0.0, 0.2226], ["Si", 0.1667, 0.3333, 0.2226], ["Si", 0.3333, 0.6667, 0.2226], ["Si", 0.3333, 0.1667, 0.2226], ["Si", 0.5, 0.5, 0.2226], ["Si", 0.6667, 0.8333, 0.2226], ["Si", 0.5, 1.0, 0.2226], ["Si", 0.6667, 0.3333, 0.2226], ["Si", 0.8333, 0.6667, 0.2226], ["Si", 0.8333, 0.1667, 0.2226], ["C", 0.1667, 0.6667, 0.2365], ["C", 0.3333, 0.0, 0.2365], ["C", 0.1667, 0.1667, 0.2365], ["C", 0.3333, 0.5, 0.2365], ["C", 0.5, 0.8333, 0.2365], ["C", 0.5, 0.3333, 0.2365], ["C", 0.6667, 0.6667, 0.2365], ["C", 0.8333, 0.0, 0.2365], ["C", 0.6667, 0.1667, 0.2365], ["C", 0.8333, 0.5, 0.2365], ["C", 0.0, 0.8333, 0.2365], ["C", 0.0, 0.3333, 0.2365], ["H", 0.1667, 0.6667, 0.2602], ["H", 0.3333, 0.0, 0.2602], ["H", 0.1667, 0.1667, 0.2602], ["H", 0.3333, 0.5, 0.2602], ["H", 0.5, 0.8333, 0.2602], ["H", 0.5, 0.3333, 0.2602], ["H", 0.6667, 0.6667, 0.2602], ["H", 0.8333, 0.0, 0.2602], ["H", 0.6667, 0.1667, 0.2602], ["H", 0.8333, 0.5, 0.2602], ["H", 0.0, 0.8333, 0.2602], ["H", 0.0, 0.3333, 0.2602], ["O", 0.0088, 0.0052, 0.9633], ["Dy", 0.757, 0.5875, 0.8542], ["Dy", 0.4355, 0.6227, 0.7993], ["O", 0.8992, 0.8041, 0.8291], ["O", 0.5116, 0.5364, 0.7599], ["O", 0.7409, 0.4939, 0.9207], ["Dy", 0.1698, 0.5213, 0.7484], ["O", 0.9741, 0.261, 0.9176], ["Dy", 0.1287, 0.2591, 0.7974], ["O", 0.9046, 0.9354, 0.7057], ["O", 0.8315, 0.2114, 0.7733], ["O", 0.1547, 0.6484, 0.9099], ["O", 0.9118, 0.1415, 0.8271], ["Dy", 0.6785, 0.5163, 0.6681], ["O", 0.1049, 0.4133, 0.8648], ["O", 0.8355, 0.6849, 0.6422], ["O", 0.5011, 0.9956, 0.6407], ["Dy", 0.3772, 0.9083, 0.808], ["O", 0.026, 0.0188, 0.8989], ["O", 0.5413, 0.137, 0.8252], ["O", 0.3158, 0.6482, 0.9631], ["O", 0.2433, 0.8546, 0.847], ["O", 0.6691, 0.3395, 0.9665], ["Dy", 0.9278, 0.1066, 0.7397], ["Be", 0.6613, 0.0573, 0.8893], ["O", 0.8472, 0.2014, 0.7059], ["O", 0.5751, 0.608, 0.6957], ["O", 0.5807, 0.8493, 0.8193], ["O", 0.1681, 0.8272, 0.9617], ["O", 0.7926, 0.6805, 0.7709], ["Dy", 0.373, 0.5495, 0.6716], ["O", 0.3281, 0.1555, 0.6437], ["Dy", 0.9824, 0.1804, 0.8751], ["Be", 0.2467, 0.4726, 0.8471], ["Dy", 0.0797, 0.9179, 0.8601], ["O", 0.4849, 0.0079, 0.9633], ["O", 0.63, 0.3737, 0.7763], ["Dy", 0.8031, 0.9102, 0.8035], ["O", 0.9825, 0.0112, 0.6429], ["Be", 0.6398, 0.5343, 0.7801], ["Dy", 0.7047, 0.7252, 0.7325], ["O", 0.7583, 0.9936, 0.8887], ["O", 0.5197, 0.366, 0.8679], ["O", 0.9692, 0.5268, 0.7534], ["Dy", 0.7879, 0.261, 0.816], ["O", 0.6232, 0.3505, 0.7054], ["Dy", 0.4318, 0.2662, 0.74], ["Dy", 0.5205, 0.9192, 0.7364], ["Dy", 0.1136, 0.6221, 0.8611], ["O", 0.6399, 0.8384, 0.6405], ["O", 0.7023, 0.2147, 0.8876], ["Dy", 0.1963, 0.1478, 0.932], ["O", 0.3102, 0.1137, 0.7035], ["O", 0.1642, 0.8523, 0.6438], ["O", 0.6477, 0.324, 0.6423], ["Be", 0.6929, 0.4947, 0.9543], ["O", 0.9841, 0.5045, 0.6427], ["O", 0.5372, 0.4949, 0.962], ["O", 0.2943, 0.1802, 0.7832], ["O", 0.1928, 0.5065, 0.7003], ["Dy", 0.4665, 0.3035, 0.8164], ["O", 0.1869, 0.3234, 0.9624], ["O", 0.8409, 0.1761, 0.6423], ["O", 0.4986, 0.9429, 0.8902], ["O", 0.3495, 0.0607, 0.9182], ["O", 0.9699, 0.7025, 0.8806], ["Dy", 0.9705, 0.6709, 0.7885], ["O", 0.9874, 0.4933, 0.9604], ["Dy", 0.5399, 0.7782, 0.8692], ["O", 0.5285, 0.1169, 0.7432], ["O", 0.174, 0.8854, 0.7867], ["Dy", 0.7901, 0.9929, 0.6716], ["Be", 0.3356, 0.3031, 0.8668], ["O", 0.1781, 0.3626, 0.6441], ["Dy", 0.8023, 0.3119, 0.9318], ["O", 0.826, 0.65, 0.966], ["Be", 0.4095, 0.0874, 0.9498], ["Dy", 0.8342, 0.9933, 0.9352], ["Dy", 0.982, 0.6808, 0.9303], ["Dy", 0.7607, 0.3195, 0.7409], ["O", 0.4154, 0.6444, 0.9088], ["O", 0.3029, 0.3722, 0.8359], ["O", 0.3486, 0.167, 0.9671], ["Dy", 0.4618, 0.1253, 0.8753], ["O", 0.5438, 0.894, 0.6892], ["O", 0.7047, 0.9041, 0.7551], ["O", 0.2739, 0.1384, 0.8558], ["O", 0.9006, 0.5055, 0.8273], ["Dy", 0.4945, 0.1508, 0.6736], ["Be", 0.499, 0.8559, 0.6543], ["Dy", 0.526, 0.5117, 0.9112], ["O", 0.3342, 0.6392, 0.8444], ["O", 0.1305, 0.2969, 0.7494], ["Dy", 0.127, 0.9852, 0.6727], ["O", 0.2903, 0.334, 0.9], ["O", 0.6642, 0.6798, 0.8813], ["Dy", 0.0056, 0.3648, 0.6712], ["O", 0.3604, 0.7025, 0.6421], ["O", 0.1976, 0.485, 0.7953], ["O", 0.0129, 0.0242, 0.7788], ["O", 0.4986, 0.4927, 0.6408], ["Be", 0.1582, 0.0192, 0.7812], ["O", 0.8049, 0.1491, 0.9637], ["Dy", 0.3635, 0.817, 0.9302], ["O", 0.3687, 0.7574, 0.7681], ["O", 0.6015, 0.5475, 0.8148], ["O", 0.6674, 0.8341, 0.9624], ["Dy", 0.1898, 0.468, 0.9261]]}, "structure_after_r2scan": {"lattice_angstrom": [[9.228, 5.328, 0.0], [-9.228, 5.328, 0.0], [0.0, 0.0, 45.25]], "sites_fractional": [["Si", 0.9962, 0.5035, 0.6071], ["Si", 0.1661, 0.8366, 0.6076], ["Si", 0.9965, 0.0033, 0.6063], ["Si", 0.1689, 0.3398, 0.6073], ["Si", 0.3355, 0.6736, 0.6057], ["Si", 0.332, 0.1656, 0.6069], ["Si", 0.4999, 0.4993, 0.6047], ["Si", 0.662, 0.8334, 0.6042], ["Si", 0.4998, 0.0006, 0.6043], ["Si", 0.6635, 0.3326, 0.6053], ["Si", 0.8351, 0.6731, 0.6064], ["Si", 0.8343, 0.17, 0.6061], ["C", 0.1656, 0.6691, 0.5933], ["C", 0.3328, 0.001, 0.5921], ["C", 0.1664, 0.1703, 0.5936], ["C", 0.3341, 0.5042, 0.5925], ["C", 0.4986, 0.8355, 0.5902], ["C", 0.4971, 0.3317, 0.5916], ["C", 0.6661, 0.6683, 0.5918], ["C", 0.831, 0.0015, 0.592], ["C", 0.6675, 0.1684, 0.592], ["C", 0.8306, 0.5023, 0.5924], ["C", 0.001, 0.8383, 0.5924], ["C", 0.0009, 0.3371, 0.5928], ["Si", 0.1664, 0.6672, 0.5508], ["Si", 0.3328, 0.9999, 0.5503], ["Si", 0.1667, 0.1673, 0.5508], ["Si", 0.3331, 0.5006, 0.5503], ["Si", 0.4994, 0.8334, 0.5493], ["Si", 0.4992, 0.3325, 0.55], ["Si", 0.6668, 0.6668, 0.5501], ["Si", 0.833, 0.0002, 0.5501], ["Si", 0.6671, 0.1671, 0.5501], ["Si", 0.8328, 0.5004, 0.5505], ["Si", 0.0003, 0.8342, 0.5505], ["Si", 0.0003, 0.334, 0.5506], ["C", 0.1667, 0.5, 0.5362], ["C", 0.3333, 0.8333, 0.5362], ["C", 0.1667, 1.0, 0.5362], ["C", 0.3333, 0.3333, 0.5362], ["C", 0.5, 0.6667, 0.5362], ["C", 0.5, 0.1667, 0.5362], ["C", 0.6667, 0.5, 0.5362], ["C", 0.8333, 0.8333, 0.5362], ["C", 0.6667, 1.0, 0.5362], ["C", 0.8333, 0.3333, 0.5362], ["C", 0.0, 0.6667, 0.5362], ["C", 0.0, 0.1667, 0.5362], ["Si", 0.1667, 0.5, 0.4943], ["Si", 0.3333, 0.8333, 0.4943], ["Si", 0.1667, 1.0, 0.4943], ["Si", 0.3333, 0.3333, 0.4943], ["Si", 0.5, 0.6667, 0.4943], ["Si", 0.5, 0.1667, 0.4943], ["Si", 0.6667, 0.5, 0.4943], ["Si", 0.8333, 0.8333, 0.4943], ["Si", 0.6667, 1.0, 0.4943], ["Si", 0.8333, 0.3333, 0.4943], ["Si", 0.0, 0.6667, 0.4943], ["Si", 0.0, 0.1667, 0.4943], ["C", 0.1667, 0.6667, 0.4804], ["C", 0.3333, 0.0, 0.4804], ["C", 0.1667, 0.1667, 0.4804], ["C", 0.3333, 0.5, 0.4804], ["C", 0.5, 0.8333, 0.4804], ["C", 0.5, 0.3333, 0.4804], ["C", 0.6667, 0.6667, 0.4804], ["C", 0.8333, 0.0, 0.4804], ["C", 0.6667, 0.1667, 0.4804], ["C", 0.8333, 0.5, 0.4804], ["C", 0.0, 0.8333, 0.4804], ["C", 0.0, 0.3333, 0.4804], ["Si", 0.1667, 0.6667, 0.4387], ["Si", 0.3333, 0.0, 0.4387], ["Si", 0.1667, 0.1667, 0.4387], ["Si", 0.3333, 0.5, 0.4387], ["Si", 0.5, 0.8333, 0.4387], ["Si", 0.5, 0.3333, 0.4387], ["Si", 0.6667, 0.6667, 0.4387], ["Si", 0.8333, 0.0, 0.4387], ["Si", 0.6667, 0.1667, 0.4387], ["Si", 0.8333, 0.5, 0.4387], ["Si", 0.0, 0.8333, 0.4387], ["Si", 0.0, 0.3333, 0.4387], ["C", 1.0, 0.5, 0.4249], ["C", 0.1667, 0.8333, 0.4249], ["C", 0.0, 0.0, 0.4249], ["C", 0.1667, 0.3333, 0.4249], ["C", 0.3333, 0.6667, 0.4249], ["C", 0.3333, 0.1667, 0.4249], ["C", 0.5, 0.5, 0.4249], ["C", 0.6667, 0.8333, 0.4249], ["C", 0.5, 1.0, 0.4249], ["C", 0.6667, 0.3333, 0.4249], ["C", 0.8333, 0.6667, 0.4249], ["C", 0.8333, 0.1667, 0.4249], ["Si", 1.0, 0.5, 0.383], ["Si", 0.1667, 0.8333, 0.383], ["Si", 0.0, 0.0, 0.383], ["Si", 0.1667, 0.3333, 0.383], ["Si", 0.3333, 0.6667, 0.383], ["Si", 0.3333, 0.1667, 0.383], ["Si", 0.5, 0.5, 0.383], ["Si", 0.6667, 0.8333, 0.383], ["Si", 0.5, 1.0, 0.383], ["Si", 0.6667, 0.3333, 0.383], ["Si", 0.8333, 0.6667, 0.383], ["Si", 0.8333, 0.1667, 0.383], ["C", 0.1667, 0.6667, 0.3691], ["C", 0.3333, 0.0, 0.3691], ["C", 0.1667, 0.1667, 0.3691], ["C", 0.3333, 0.5, 0.3691], ["C", 0.5, 0.8333, 0.3691], ["C", 0.5, 0.3333, 0.3691], ["C", 0.6667, 0.6667, 0.3691], ["C", 0.8333, 0.0, 0.3691], ["C", 0.6667, 0.1667, 0.3691], ["C", 0.8333, 0.5, 0.3691], ["C", 0.0, 0.8333, 0.3691], ["C", 0.0, 0.3333, 0.3691], ["H", 0.1667, 0.6667, 0.3455], ["H", 0.3333, 0.0, 0.3455], ["H", 0.1667, 0.1667, 0.3455], ["H", 0.3333, 0.5, 0.3455], ["H", 0.5, 0.8333, 0.3455], ["H", 0.5, 0.3333, 0.3455], ["H", 0.6667, 0.6667, 0.3455], ["H", 0.8333, 0.0, 0.3455], ["H", 0.6667, 0.1667, 0.3455], ["H", 0.8333, 0.5, 0.3455], ["H", 0.0, 0.8333, 0.3455], ["H", 0.0, 0.3333, 0.3455], ["Si", 0.9986, 0.4972, 0.9979], ["Si", 0.1677, 0.83, 0.9985], ["Si", 0.0019, 0.9983, 0.9999], ["Si", 0.1711, 0.3283, 0.9989], ["Si", 0.3309, 0.6603, 0.9993], ["Si", 0.3373, 0.1653, 0.0029], ["Si", 0.5064, 0.4976, 0.9978], ["Si", 0.6658, 0.8303, 0.998], ["Si", 0.4986, 0.9979, 0.0001], ["Si", 0.6674, 0.331, 0.0022], ["Si", 0.8336, 0.6647, 0.0016], ["Si", 0.8305, 0.162, 0.9991], ["C", 0.1652, 0.6627, 0.0129], ["C", 0.3325, 0.9955, 0.0144], ["C", 0.168, 0.1636, 0.0142], ["C", 0.3371, 0.4967, 0.0123], ["C", 0.4989, 0.8304, 0.0125], ["C", 0.5021, 0.3334, 0.0149], ["C", 0.6665, 0.6656, 0.0134], ["C", 0.8335, 0.9974, 0.0129], ["C", 0.6661, 0.163, 0.0139], ["C", 0.8355, 0.4981, 0.0145], ["C", 0.002, 0.832, 0.0132], ["C", 0.0014, 0.3306, 0.0116], ["Si", 0.1658, 0.6658, 0.055], ["Si", 0.3328, 0.9983, 0.0559], ["Si", 0.1664, 0.1662, 0.0558], ["Si", 0.3345, 0.4994, 0.0549], ["Si", 0.4997, 0.8327, 0.055], ["Si", 0.5004, 0.3342, 0.0561], ["Si", 0.6659, 0.6664, 0.0553], ["Si", 0.8332, 0.9994, 0.0551], ["Si", 0.6664, 0.1657, 0.0557], ["Si", 0.8344, 0.4998, 0.0559], ["Si", 0.0007, 0.8333, 0.0554], ["Si", 0.0003, 0.3332, 0.0547], ["C", 0.1667, 0.5, 0.0694], ["C", 0.3333, 0.8333, 0.0694], ["C", 0.1667, 1.0, 0.0694], ["C", 0.3333, 0.3333, 0.0694], ["C", 0.5, 0.6667, 0.0694], ["C", 0.5, 0.1667, 0.0694], ["C", 0.6667, 0.5, 0.0694], ["C", 0.8333, 0.8333, 0.0694], ["C", 0.6667, 1.0, 0.0694], ["C", 0.8333, 0.3333, 0.0694], ["C", 0.0, 0.6667, 0.0694], ["C", 0.0, 0.1667, 0.0694], ["Si", 0.1667, 0.5, 0.1113], ["Si", 0.3333, 0.8333, 0.1113], ["Si", 0.1667, 1.0, 0.1113], ["Si", 0.3333, 0.3333, 0.1113], ["Si", 0.5, 0.6667, 0.1113], ["Si", 0.5, 0.1667, 0.1113], ["Si", 0.6667, 0.5, 0.1113], ["Si", 0.8333, 0.8333, 0.1113], ["Si", 0.6667, 1.0, 0.1113], ["Si", 0.8333, 0.3333, 0.1113], ["Si", 0.0, 0.6667, 0.1113], ["Si", 0.0, 0.1667, 0.1113], ["C", 0.1667, 0.6667, 0.1252], ["C", 0.3333, 0.0, 0.1252], ["C", 0.1667, 0.1667, 0.1252], ["C", 0.3333, 0.5, 0.1252], ["C", 0.5, 0.8333, 0.1252], ["C", 0.5, 0.3333, 0.1252], ["C", 0.6667, 0.6667, 0.1252], ["C", 0.8333, 0.0, 0.1252], ["C", 0.6667, 0.1667, 0.1252], ["C", 0.8333, 0.5, 0.1252], ["C", 0.0, 0.8333, 0.1252], ["C", 0.0, 0.3333, 0.1252], ["Si", 0.1667, 0.6667, 0.1669], ["Si", 0.3333, 0.0, 0.1669], ["Si", 0.1667, 0.1667, 0.1669], ["Si", 0.3333, 0.5, 0.1669], ["Si", 0.5, 0.8333, 0.1669], ["Si", 0.5, 0.3333, 0.1669], ["Si", 0.6667, 0.6667, 0.1669], ["Si", 0.8333, 0.0, 0.1669], ["Si", 0.6667, 0.1667, 0.1669], ["Si", 0.8333, 0.5, 0.1669], ["Si", 0.0, 0.8333, 0.1669], ["Si", 0.0, 0.3333, 0.1669], ["C", 1.0, 0.5, 0.1807], ["C", 0.1667, 0.8333, 0.1807], ["C", 0.0, 0.0, 0.1807], ["C", 0.1667, 0.3333, 0.1807], ["C", 0.3333, 0.6667, 0.1807], ["C", 0.3333, 0.1667, 0.1807], ["C", 0.5, 0.5, 0.1807], ["C", 0.6667, 0.8333, 0.1807], ["C", 0.5, 1.0, 0.1807], ["C", 0.6667, 0.3333, 0.1807], ["C", 0.8333, 0.6667, 0.1807], ["C", 0.8333, 0.1667, 0.1807], ["Si", 1.0, 0.5, 0.2226], ["Si", 0.1667, 0.8333, 0.2226], ["Si", 0.0, 0.0, 0.2226], ["Si", 0.1667, 0.3333, 0.2226], ["Si", 0.3333, 0.6667, 0.2226], ["Si", 0.3333, 0.1667, 0.2226], ["Si", 0.5, 0.5, 0.2226], ["Si", 0.6667, 0.8333, 0.2226], ["Si", 0.5, 1.0, 0.2226], ["Si", 0.6667, 0.3333, 0.2226], ["Si", 0.8333, 0.6667, 0.2226], ["Si", 0.8333, 0.1667, 0.2226], ["C", 0.1667, 0.6667, 0.2365], ["C", 0.3333, 0.0, 0.2365], ["C", 0.1667, 0.1667, 0.2365], ["C", 0.3333, 0.5, 0.2365], ["C", 0.5, 0.8333, 0.2365], ["C", 0.5, 0.3333, 0.2365], ["C", 0.6667, 0.6667, 0.2365], ["C", 0.8333, 0.0, 0.2365], ["C", 0.6667, 0.1667, 0.2365], ["C", 0.8333, 0.5, 0.2365], ["C", 0.0, 0.8333, 0.2365], ["C", 0.0, 0.3333, 0.2365], ["H", 0.1667, 0.6667, 0.2602], ["H", 0.3333, 0.0, 0.2602], ["H", 0.1667, 0.1667, 0.2602], ["H", 0.3333, 0.5, 0.2602], ["H", 0.5, 0.8333, 0.2602], ["H", 0.5, 0.3333, 0.2602], ["H", 0.6667, 0.6667, 0.2602], ["H", 0.8333, 0.0, 0.2602], ["H", 0.6667, 0.1667, 0.2602], ["H", 0.8333, 0.5, 0.2602], ["H", 0.0, 0.8333, 0.2602], ["H", 0.0, 0.3333, 0.2602], ["O", 0.0082, 0.0043, 0.9631], ["Dy", 0.7603, 0.5747, 0.8551], ["Dy", 0.4493, 0.6026, 0.7989], ["O", 0.9046, 0.7848, 0.8288], ["O", 0.519, 0.5225, 0.76], ["O", 0.7404, 0.4942, 0.9198], ["Dy", 0.175, 0.5053, 0.7496], ["O", 0.9825, 0.2792, 0.9143], ["Dy", 0.1449, 0.2342, 0.798], ["O", 0.907, 0.9241, 0.7058], ["O", 0.8508, 0.2043, 0.7755], ["O", 0.156, 0.6429, 0.9105], ["O", 0.9332, 0.1134, 0.8275], ["Dy", 0.6798, 0.5103, 0.6678], ["O", 0.0766, 0.3959, 0.8525], ["O", 0.8349, 0.6813, 0.6423], ["O", 0.5041, 0.9904, 0.641], ["Dy", 0.3812, 0.876, 0.8123], ["O", 0.0264, 0.0068, 0.9009], ["O", 0.5492, 0.12, 0.8269], ["O", 0.3197, 0.6481, 0.9633], ["O", 0.2554, 0.8658, 0.8524], ["O", 0.6714, 0.3413, 0.9661], ["Dy", 0.9383, 0.0959, 0.7402], ["Be", 0.6647, 0.0565, 0.889], ["O", 0.8569, 0.1906, 0.7069], ["O", 0.5733, 0.5951, 0.6966], ["O", 0.5901, 0.8254, 0.8191], ["O", 0.1705, 0.8275, 0.9618], ["O", 0.7996, 0.6725, 0.7701], ["Dy", 0.3745, 0.5459, 0.672], ["O", 0.3298, 0.1519, 0.6436], ["Dy", 0.0137, 0.1866, 0.8752], ["Be", 0.2224, 0.4709, 0.8331], ["Dy", 0.0767, 0.9111, 0.8607], ["O", 0.4847, 0.0031, 0.9631], ["O", 0.6387, 0.3636, 0.7748], ["Dy", 0.8145, 0.893, 0.8029], ["O", 0.986, 0.0099, 0.643], ["Be", 0.6496, 0.5225, 0.7791], ["Dy", 0.7159, 0.7203, 0.7313], ["O", 0.7728, 0.0058, 0.8872], ["O", 0.5137, 0.3524, 0.8675], ["O", 0.9762, 0.5135, 0.7544], ["Dy", 0.8321, 0.2596, 0.8195], ["O", 0.634, 0.3412, 0.7054], ["Dy", 0.4434, 0.2563, 0.7395], ["Dy", 0.522, 0.9027, 0.7369], ["Dy", 0.1163, 0.6192, 0.8627], ["O", 0.6424, 0.8359, 0.6405], ["O", 0.6842, 0.2066, 0.8902], ["Dy", 0.1972, 0.1436, 0.9327], ["O", 0.3189, 0.1077, 0.7031], ["O", 0.1662, 0.8477, 0.6435], ["O", 0.647, 0.3206, 0.6419], ["Be", 0.6927, 0.4946, 0.9537], ["O", 0.9847, 0.5012, 0.6429], ["O", 0.5358, 0.4931, 0.9612], ["O", 0.3089, 0.1618, 0.7833], ["O", 0.193, 0.4939, 0.7014], ["Dy", 0.4857, 0.2888, 0.8153], ["O", 0.1856, 0.3178, 0.9628], ["O", 0.8417, 0.1723, 0.6427], ["O", 0.5038, 0.9334, 0.8903], ["O", 0.3434, 0.0481, 0.9183], ["O", 0.9707, 0.6959, 0.8815], ["Dy", 0.9725, 0.6568, 0.7892], ["O", 0.9902, 0.495, 0.9605], ["Dy", 0.5397, 0.7704, 0.8684], ["O", 0.5391, 0.1052, 0.7433], ["O", 0.1861, 0.8642, 0.7895], ["Dy", 0.7945, 0.988, 0.6716], ["Be", 0.3385, 0.3066, 0.8636], ["O", 0.1789, 0.3609, 0.6441], ["Dy", 0.8023, 0.3126, 0.9313], ["O", 0.8254, 0.649, 0.9656], ["Be", 0.4048, 0.0779, 0.9499], ["Dy", 0.8349, 0.9918, 0.9346], ["Dy", 0.9858, 0.6821, 0.9312], ["Dy", 0.7669, 0.3038, 0.7421], ["O", 0.4115, 0.6352, 0.9073], ["O", 0.3207, 0.3881, 0.8338], ["O", 0.3511, 0.1645, 0.9668], ["Dy", 0.4481, 0.1052, 0.8745], ["O", 0.5456, 0.8803, 0.6896], ["O", 0.7128, 0.8959, 0.7547], ["O", 0.2589, 0.1387, 0.8533], ["O", 0.9028, 0.5005, 0.8278], ["Dy", 0.4996, 0.1472, 0.6726], ["Be", 0.5027, 0.8502, 0.6543], ["Dy", 0.5209, 0.4998, 0.9099], ["O", 0.3223, 0.6509, 0.8394], ["O", 0.1444, 0.2832, 0.7508], ["Dy", 0.1339, 0.9833, 0.6717], ["O", 0.277, 0.3252, 0.8982], ["O", 0.6599, 0.6696, 0.8805], ["Dy", 0.0075, 0.3613, 0.6712], ["O", 0.3622, 0.6981, 0.6423], ["O", 0.197, 0.4633, 0.7975], ["O", 0.0277, 0.0031, 0.778], ["O", 0.5009, 0.4905, 0.641], ["Be", 0.174, 0.999, 0.7818], ["O", 0.8139, 0.1529, 0.9627], ["Dy", 0.3672, 0.8148, 0.9301], ["O", 0.3741, 0.7328, 0.7683], ["O", 0.6166, 0.5331, 0.8142], ["O", 0.6674, 0.8356, 0.9619], ["Dy", 0.1939, 0.4685, 0.9287]]}, "definitions": "The barrier for holes is the channel's valence edge less the insulator's, and that for electrons is the insulator's conduction edge less the channel's. By our own rule, the glass's valence edge passes over one filled level for every 20 anions, which in oxides usually puts it 0.2 to 0.7 eV under the highest, and with nitrogen can put it further. Its conduction edge passes over up to as many empty levels that are spread over fewer than ten atoms.", "run_times": ["r²SCAN and HSE06 on the channel's crystal in our DFT code (8 atoms): 8 s on 16 vCPUs (Intel Xeon).", "melt, quench and vibrations of the glass with PET-MAD, 6 runs (108 atoms): 1,762 to 3,429 s each on 4 vCPUs (AMD EPYC).", "r²SCAN relaxation of the glass in our DFT code, 6 runs (108 atoms): 103 to 550 s each on 16 vCPUs (AMD EPYC, Intel Xeon).", "levels of the glass in our DFT code, once with HSE06 and twice with dielectric-dependent PBE0, 6 runs (108 atoms): 233 to 528 s each on 16 vCPUs (AMD EPYC, Intel Xeon).", "melt and quench of the insulator on the channel with PET-MAD, 10 runs (276 atoms): 1,282 to 4,456 s each on 16 vCPUs (AMD EPYC).", "r²SCAN relaxation of the stack in our DFT code, 10 runs (372 atoms): 182 to 696 s each on 16 vCPUs (AMD EPYC, Intel Xeon)."]}